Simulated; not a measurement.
{"what": "The passage of one P atom through monolayer h-BN with a 21.8° tilt boundary of pentagons and heptagons, with B–B bonds.", "series": ["Non-metal atoms through monolayer h-BN with a 21.8° tilt boundary of pentagons and heptagons, with B–B bonds (the atom changes)", "P atoms through openings in monolayer h-BN (the opening changes)"], "method": "Plane-wave PAW DFT in VASP 6.6.1, with Gaussian smearing of 0.01 eV, and a correction of the energy for the cell's dipole. Structures, and every value that names no other method, are from r²SCAN+rVV10 on Γ alone, at its own lattice constant. Structures, paths and vibrations are on quicker settings (450 eV, coarser grids and softer datasets), and the values under energies are single points at 500 eV. At each minimum and top the next lower total moment was tried too. So was the next higher, if the free guest and the empty sheet have that much, if moments were opposed, or if the gap for turning a spin was under 1.2 eV. Where a low-lying state had two or more unpaired electrons on separate atoms, one start with those opposed was tried as well. The values of HSE06+D3(BJ), rev-vdW-DF2, RPBE+D3(0) are single points at those structures, from r²SCAN+rVV10's lowest spin state and any of another total within 0.4 eV, and not their own minima or saddles. D3 is added by the library dftd3, with no three-body term. The periodic cell is neutral, with one guest, and the sheet free-standing, with no substrate or field. Spin is collinear, with no spin–orbit coupling. Energies are static, with no zero-point or thermal terms, except where they say so.", "search": "The learned potential PET-MAD-S 1.6 proposed the structures: it dropped the atom on up to ten spots of each face (or of one, where they're alike) and put it at 16 random places in the sheet, all within 2.3 Å of the defect's middle, and relaxed 6 ways through, of which 1 had its minima relaxed in DFT. The minima and tops given here were then relaxed in r²SCAN+rVV10, with every atom free and the cell fixed, by our own optimiser. A hop's images were roughly relaxed across it, each with a spring to its proposed place, and its saddle was then converged with no spring. A saddle's order was tested only in the guest's own vibrations. The atom was also dropped into the widest channel in r²SCAN+rVV10 itself, and straight over the potential's best landing if that lay within the sheet and no other drop had reached it. The path is the lowest over all those hops, which may be joined through copies by symmetry. Hops that looked far lower than the highest weren't climbed. No path was tried on which the atom stays behind in place of one of the sheet's, or carries one away, so a lower route may exist.", "lab_check": "This kind missed its only measured barrier: r²SCAN+rVV10 gives 4.2 eV for H through flat graphene, four times the 1.0 eV that one lab infers for it (Sun et al., arXiv:1912.09220), perhaps of another process. H's binding to graphene is within 3% of a value inferred from its lifetime on graphite, and Si's bond in graphene's vacancy within 4% of its imaged length. Six of seven observed sites or moments are right. The exception is H on h-BN, which is seen on B in a thin film, and here rests unbonded. Nothing is checked for the chalcogenides, or for a barrier at a defect.", "known_errors": "The search can miss a lower path or minimum. Two random cases that were searched again, harder and from another seed, gave the same within 1 meV, which is too few to say how often. The cell's size is still untested for atoms. The other functionals are at the main one's lattice constant, so part of their spread is strain. In graphene and h-BN, RPBE gains about 0.8 eV for each Å by which the sheet's bonds lengthen in all, which can be most of a low barrier, and rev-vdW-DF2 a third of that. ", "definitions": "A minimum counts if the guest has pulled none of the sheet's atoms from its place and lies within 3.1 Å of the defect's axis, or else only where no other was found. A landing is the lowest such one that an atom dropped from that side relaxed into, which can lie within the sheet, or any lower one on the paths at over 0.5 Å from the middle on that side, if the way from there has the same top. A barrier is the path's top over that landing, so it leaves out the energy to get away again afterwards. The binding energy is the free atom's and the empty sheet's, less that of the deepest minimum that counts, which needn't lie on the path. A height is over the sheet's middle plane, as that lies about the atom. ", "empty_sheet": {"cell": "B48N48", "lattice_constant_A": 2.498, "faces_are_alike": false, "widest_straight_channel_radius_to_the_nuclei_A": 1.59, "buckling_A": 2.22, "cell_moment_muB": 0, "gap_between_the_cells_levels_at_Γ_eV": {"r²SCAN+rVV10": 3.36, "HSE06+D3(BJ)": 4.17}, "about": "The cell holds two opposed boundaries, 9.7 Å apart. Its sides were relaxed beforehand in another program (our DFT code), and scaled to this lattice constant. The second boundary has the other element's like bonds, and the gap can be its."}, "free_atom_moment_muB": {"r²SCAN+rVV10": 3.0, "HSE06+D3(BJ)": 3.0, "rev-vdW-DF2": 3.0, "RPBE+D3(0)": 3.0}, "outcome": "In r²SCAN+rVV10 the top lies 1.7 eV over the free atom, so a landed atom leaves the sheet more easily than it passes, unless leaving has as high a barrier, which wasn't calculated.", "energies": {"barrier_from_above_eV": {"r²SCAN+rVV10": 3.67, "HSE06+D3(BJ)": 3.74, "rev-vdW-DF2": 3.44, "RPBE+D3(0)": 3.38}, "binding_energy_eV": {"r²SCAN+rVV10": 1.98, "HSE06+D3(BJ)": 1.92, "rev-vdW-DF2": 2.05, "RPBE+D3(0)": 2.0}, "top_over_the_free_atom_eV": {"r²SCAN+rVV10": 1.69, "HSE06+D3(BJ)": 1.82, "rev-vdW-DF2": 1.39, "RPBE+D3(0)": 1.38}, "deepest_minimum_over_an_adatom_on_the_perfect_sheet_eV": {"r²SCAN+rVV10": -1.84, "HSE06+D3(BJ)": -1.75, "rev-vdW-DF2": -1.89, "RPBE+D3(0)": -1.87}, "top_over_an_adatom_on_the_perfect_sheet_eV": {"r²SCAN+rVV10": 1.83, "HSE06+D3(BJ)": 1.99, "rev-vdW-DF2": 1.55, "RPBE+D3(0)": 1.51}}, "the_guest's_vibrations_per_cm": {"about": "Harmonic, and negative where imaginary. The sheet is held still, so the top's lowest, which is taken as the one along the path, can be real. Those under about 100, or 200 for H, are within the noise.", "at_the_landing_from_above": [181, 302, 423], "at_the_top": [155, 451, 559]}, "what_zero_point_energy_would_add_to_the_barrier_eV": 0.01, "rates": {"about": "Passages a second of an atom at the upper landing, by harmonic transition-state theory with no tunnelling: the prefactor times exp(−barrier/kT). The prefactor has only the guest's own vibrations and zero-point energy, with the sheet held still and soft or imaginary modes taken as at least 50 cm⁻¹, so it's rough, by a factor of ten or more. It leaves out getting away on the far side, and the atom's leaving, pairing or etching the sheet by easier ways.", "at_25_C": {"log10_of_the_prefactor_per_s": 12.4, "log10_of_the_rate_per_s": {"r²SCAN+rVV10": -49.7, "HSE06+D3(BJ)": -50.9, "rev-vdW-DF2": -45.8, "RPBE+D3(0)": -44.8}, "spread_in_decades": 6.1}, "at_400_C": {"log10_of_the_prefactor_per_s": 12.4, "log10_of_the_rate_per_s": {"r²SCAN+rVV10": -15.1, "HSE06+D3(BJ)": -15.6, "rev-vdW-DF2": -13.3, "RPBE+D3(0)": -12.9}, "spread_in_decades": 2.7}}, "landing_from_above": {"height_A": 2.05, "nearest_neighbours_A": {"B": [1.91, 1.91]}, "moment_in_the_guest's_paw_sphere_muB": 0.4, "guest_bader_charge_e": -0.32, "largest_move_of_a_sheet_atom_A": 0.58, "sheet_bonds_opened": ["B–B from 1.66 to 2.17 Å"], "cell_moment_muB": {"r²SCAN+rVV10": 1.0, "HSE06+D3(BJ)": 1.0, "rev-vdW-DF2": 1.0, "RPBE+D3(0)": 1.0}, "gap_between_the_cells_levels_at_Γ_eV": {"r²SCAN+rVV10": 2.05, "HSE06+D3(BJ)": 2.88}}, "top_of_the_path": {"height_A": -0.21, "nearest_neighbours_A": {"N": [1.75], "B": [1.9, 1.9, 1.97]}, "moment_in_the_guest's_paw_sphere_muB": 0.03, "guest_bader_charge_e": 0.19, "largest_move_of_a_sheet_atom_A": 1.67, "sheet_bonds_opened": ["B–B from 1.66 to 2.61 Å", "B–N from 1.52 to 2.85 Å"], "cell_moment_muB": {"r²SCAN+rVV10": 1.0, "HSE06+D3(BJ)": 1.0, "rev-vdW-DF2": 1.0, "RPBE+D3(0)": 1.0}, "gap_between_the_cells_levels_at_Γ_eV": {"r²SCAN+rVV10": 1.41, "HSE06+D3(BJ)": 2.04}, "energy_of_deforming_the_sheet_alone_eV": 8.98}, "path": {"about": "From above to below, in r²SCAN+rVV10 on the quicker settings. Energies count from the landing from above, and the images' include the smearing's entropy. Images are only roughly relaxed, on springs, and can lie a few per cent over a saddle. Of two humps in a hop that mirror each other only one was climbed.", "steps": [{"minimum_eV": 0.0, "height_A": 2.05, "nearest_neighbours_A": {"B": [1.91, 1.91]}}, {"hop": "not climbed, as it looked far lower than the highest"}, {"minimum_eV": 1.14, "height_A": 1.67, "nearest_neighbours_A": {"N": [1.75], "B": [1.92]}}, {"hop": "climbed", "top_eV": 3.63, "images_height_A": [1.67, 1.48, 1.14, 0.86, 0.36, -0.21, -0.62, -1.06, -1.37, -1.53, -1.68], "images_eV": [1.14, 1.46, 2.83, 3.07, 3.47, 3.63, 3.28, 2.55, 2.13, 1.94, 1.84], "images_cell_moment_muB": [1.0, 1.0, 1.0, 1.0, 1.0, 1.0, 1.0, 1.0, 1.0, 1.0, 1.0]}, {"minimum_eV": 1.84, "height_A": -1.68, "nearest_neighbours_A": {"N": [1.78], "B": [1.9]}}, {"hop": "it gave no reliable top, but its images lie well under the highest hop's", "highest_image_eV": 2.23}, {"minimum_eV": 1.77, "height_A": -1.9, "nearest_neighbours_A": {"N": [1.91], "B": [2.08]}}], "crosses_this_far_from_the_axis_A": 0.4}, "structures": {"about": "Cartesian positions in Å, from r²SCAN+rVV10, of the guest and then of 30 of the sheet's atoms about its way.", "cell": [[13.246, 0.0, 0.0], [0.0, 19.322, 0.0], [0.0, 0.0, 14.0]], "empty": ["N 2.84 1.18 1.13", "B 0.93 -3.14 0.42", "B 1.44 0.83 1.06", "B 1.44 -0.83 1.06", "N 0.45 -1.79 0.73", "B 3.67 0.00 1.07", "N 2.84 -1.18 1.12", "N 2.35 -3.44 0.37", "B 3.33 -2.42 0.67", "B -0.96 -1.41 0.69", "N -3.78 -1.18 1.12", "B -3.30 -2.42 0.67", "N -1.87 -2.55 0.50", "B -2.95 0.00 1.06", "N -1.51 0.00 0.83", "N -3.78 1.18 1.13", "B -3.30 2.42 0.67", "N 5.11 0.00 0.83", "N 0.00 -4.19 0.12", "B -1.41 -3.88 0.18", "N -1.87 2.55 0.50", "B -1.41 3.88 0.18", "N 0.45 1.79 0.73", "B -0.96 1.41 0.69", "B -5.18 -0.83 1.06", "B -5.18 0.83 1.06", "B 0.93 3.14 0.42", "N 0.00 4.19 0.12", "N 2.35 3.44 0.37", "B 3.33 2.42 0.67"], "landing_from_above": ["P 0.93 0.01 3.07", "N 2.86 1.21 1.28", "B 0.94 -3.11 0.36", "B 1.44 1.09 1.57", "B 1.44 -1.08 1.58", "N 0.46 -1.79 0.81", "B 3.66 0.00 1.19", "N 2.86 -1.20 1.29", "N 2.36 -3.40 0.31", "B 3.33 -2.38 0.66", "B -0.95 -1.41 0.74", "N -3.78 -1.18 1.16", "B -3.30 -2.40 0.66", "N -1.87 -2.53 0.48", "B -2.95 0.00 1.11", "N -1.50 0.00 0.89", "N -3.78 1.18 1.14", "B -3.30 2.40 0.64", "N 5.09 0.00 0.85", "N 0.00 -4.15 0.02", "B -1.41 -3.86 0.13", "N -1.87 2.53 0.46", "B -1.41 3.85 0.10", "N 0.46 1.79 0.79", "B -0.95 1.41 0.73", "B -5.18 -0.83 1.08", "B -5.18 0.83 1.07", "B 0.94 3.11 0.33", "N 0.00 4.15 -0.01", "N 2.36 3.40 0.28", "B 3.33 2.38 0.63"], "top_of_the_path": ["P -0.05 -0.42 1.09", "N 2.65 1.08 0.84", "B 1.11 -3.70 1.35", "B 1.19 1.01 0.95", "B 1.46 -1.42 1.85", "N 0.68 -2.61 2.16", "B 3.53 -0.07 1.04", "N 2.85 -1.30 1.49", "N 2.50 -3.72 0.94", "B 3.40 -2.57 1.06", "B -0.64 -2.11 1.72", "N -3.63 -1.11 1.17", "B -3.17 -2.48 1.08", "N -1.77 -2.91 1.33", "B -2.90 0.19 1.20", "N -1.50 0.56 1.24", "N -3.82 1.30 1.07", "B -3.39 2.62 0.76", "N 5.02 -0.02 0.80", "N 0.08 -4.57 0.81", "B -1.34 -4.22 0.86", "N -2.00 2.96 0.81", "B -1.49 4.18 0.28", "N 0.35 2.17 0.97", "B -1.07 1.91 1.06", "B -5.07 -0.80 1.00", "B -5.19 0.87 0.92", "B 0.88 3.40 0.48", "N -0.07 4.43 0.16", "N 2.30 3.51 0.25", "B 3.20 2.38 0.47"]}, "run_times": ["r²SCAN+rVV10 relaxations of the perfect sheet's unit in VASP, at eight lattice constants (2 atoms): 412 s on 8 vCPUs (AMD EPYC).", "r²SCAN+rVV10 relaxation in VASP, with any trials of other spin states, 11 runs (96 to 97 atoms): 360 to 13,945 s each on 16 vCPUs (AMD EPYC, Intel Xeon).", "a search for resting places and paths, by the learned potential PET-MAD-S 1.6 (97 atoms): 651 s on 8 vCPUs (Intel Xeon).", "r²SCAN+rVV10 relaxation of one image across its path, in VASP, 52 runs (97 atoms): 1,147 to 6,493 s each on 16 vCPUs (AMD EPYC, Intel Xeon).", "r²SCAN+rVV10 search for a saddle in VASP, with the guest's vibrations and any trials of other spin states there, 4 runs (97 atoms): 2,859 to 10,360 s each on 16 vCPUs (AMD EPYC).", "r²SCAN+rVV10 search for the lowest crossing of two spin states, in VASP, 6 runs (97 atoms): 7,188 to 15,253 s each on 16 vCPUs (AMD EPYC, Intel Xeon).", "r²SCAN+rVV10 search for a saddle in VASP, which didn't settle (97 atoms): 3,512 s on 16 vCPUs (AMD EPYC).", "single points in VASP, with any trials of other spin states, by r²SCAN+rVV10, rev-vdW-DF2, RPBE+D3(0), 4 runs (96 to 97 atoms): 443 to 4,615 s each on 16 vCPUs (AMD EPYC, Intel Xeon).", "single points in VASP, with any trials of other spin states, by r²SCAN+rVV10, HSE06+D3(BJ), 4 runs (96 to 97 atoms): 779 to 1,580 s each on 32 vCPUs (AMD EPYC, Intel Xeon).", "single points in VASP, with any trials of other spin states, by r²SCAN+rVV10 (96 atoms): 2,496 s on 16 vCPUs (AMD EPYC).", "the guest's vibrations by finite differences, in r²SCAN+rVV10, in VASP (97 atoms): 1,674 s on 16 vCPUs (AMD EPYC).", "single points in VASP, with any trials of other spin states, by r²SCAN+rVV10, rev-vdW-DF2, RPBE+D3(0) (1 atoms): 451 s on 8 vCPUs (AMD EPYC).", "single points in VASP, with any trials of other spin states, by r²SCAN+rVV10, HSE06+D3(BJ) (1 atoms): 318 s on 8 vCPUs (AMD EPYC).", "single points in VASP, with any trials of other spin states, by r²SCAN+rVV10 (1 atoms): 112 s on 8 vCPUs (AMD EPYC)."]}